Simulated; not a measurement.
{"formula": "RbPbInCl4", "space_group": "I4mm", "property": "spin–orbit splittings at the band edges", "method": {"name": "r²SCAN with spin–orbit coupling", "program": "dft", "known_error": "In our tests on 11 semiconductors with no atom heavier than tellurium, r²SCAN's split-off energies were typically 5% under the measured ones (in Carrier and Wei, arXiv:cond-mat/0403409), while its gaps are usually too narrow, and its spin splittings have had only one test against measurement (Sakano et al., arXiv:1205.3005)."}, "notes": ["The bands, and so the gap, were made self-consistent with spin–orbit coupling, with no atom moved.", "The ground state's gap with the coupling is from another run, whose band edges were sought in another way.", "Coordinates of k are in the reciprocal axes of the conventional cell.", "The remaining notes are on the crystal's structure and ground state.", "Without spin–orbit coupling, the gap in r²SCAN+rVV10 of a halide of Tl or Pb is typically about 10% too narrow.", "With spin–orbit coupling a gap in r²SCAN+rVV10 is usually too narrow, so it needn't be nearer the real one than the gap without."], "structure": {"cell": {"a": 5.571, "c": 16.135}, "sites": [["Rb", "2a", 0, 0, 0], ["Pb", "2a", 0, 0, 0.3644], ["In", "2a", 0, 0, 0.7174], ["Cl", "2a", 0, 0, 0.195], ["Cl", "2a", 0, 0, 0.5534], ["Cl", "4b", 0, 0.5, 0.3814]], "relaxed_in": "r²SCAN+rVV10", "starting_structure": "a calculated one from the Alexandria database"}, "values": {"r²SCAN_gap_without_the_coupling_eV": 2.98, "r²SCAN_gap_with_the_coupling_eV": 2.09, "valence_top_at": "zone-boundary point k = (0.5, 0.5, 0.5)", "conduction_bottom_at": "near k = (0.5, 0.48, 0.19)", "valence_spin_splitting_meV": 0, "conduction_spin_splitting_meV": 35, "conduction_spin_splitting_coefficient_α_eV_Å": 0.78}, "ground_state": {"method": "r²SCAN+rVV10", "program": "dft", "energy_above_hull_meV_per_atom": 127, "magnetic_order": "none"}, "notes_on_the_results": {"notes": ["Without the coupling, neither edge is a threefold level that lies clear of the other bands, so no split-off energy is given.", "Spins at the valence edge: the band's two branches lie within 1 meV of each other. The edge is a valley away from the k-points at which time reversal makes them meet, so it has no linear coefficient.", "Spins at the conduction edge: the band's two branches lie 35 meV apart. The edge lies 0.077 Å⁻¹ from the zone-boundary point k = (0.5, 0.5, 0), where time reversal makes them meet, and 8.4 meV lower than the band there. Near that point they part by 2αk, with a linear coefficient α of 0.78 eV Å along [1 −1 0], 0.72 along [1 1 0], and next to nothing at right angles to both. The edge's offset is partly in a direction with less splitting, and parts the levels only as 0.023 Å⁻¹ would at the largest α. The spins circle round the point at right angles to k, in Rashba's pattern. Their component along any one axis makes up at most 66% of their squared length, with each direction of k weighted by its splitting squared. The points that are equivalent to it, or nearly, have other axes, and over them all the share is 50%. Rashba's pattern makes up 97% of the spins' squared length, with the same weights."]}, "run_times": {"this_property": ["r²SCAN single point, 2 runs (7 atoms): 6 s (32 k-points) and 10 s (147 k-points) on 4 vCPUs (Intel Xeon).", "r²SCAN single point with band energies, 4 runs (7 atoms, 32 k-points): from 7 s (bands at 6 k-points) to 26 s (bands at 52 k-points) on 4 vCPUs (Intel Xeon), summing to 68 s.", "r²SCAN+SOC single point with band energies (7 atoms, 32 k-points, with a search for the band edges over many further k-points): 29 s on 16 vCPUs (Intel Xeon).", "Together these used 13 vCPU-minutes."]}}